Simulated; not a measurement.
{"formula": "Cu2HgSiTe2Se2", "space_group": "Fmm2", "property": "band gap under pressure", "method": {"name": "r²SCAN+rVV10, from cells of slightly less and more volume with the shape and atoms relaxed, at 0 K", "program": "dft", "known_error": "In our tests of r²SCAN on nine mostly stiff crystals without moments, the gap's dE/d ln V was on average 1.0 eV from the measured one and its dE/dP 7 meV per GPa, though a soft crystal's error per GPa can be many times that."}, "notes": ["The remaining notes are on the crystal's structure and ground state.", "r²SCAN+rVV10 puts Cu's and Ag's filled d levels too high, so such a compound's gap is typically 0.6 to 1.1 eV too narrow, and can close.", "With spin–orbit coupling a gap in r²SCAN+rVV10 is usually too narrow, so it needn't be nearer the real one than the gap without."], "caution": "Some of these results are doubtful; see the notes after them.", "structure": {"cell": {"a": 8.385, "b": 8.45, "c": 11.228}, "sites": [["Cu", "8b", 0.25, 0.25, 0], ["Hg", "4a", 0, 0, 0.2388], ["Si", "4a", 0, 0, 0.7257], ["Te", "8c", 0, 0.2257, 0.873], ["Se", "8d", 0.2225, 0, 0.6039]], "relaxed_in": "r²SCAN+rVV10", "starting_structure": "a calculated one from the Open Quantum Materials Database"}, "values": {"gap_slope_with_pressure_meV_per_GPa": 15.7, "gap_slope_with_log_volume_eV": -0.96, "least_direct_gap_slope_with_log_volume_eV": -1.76, "hydrostatic_bulk_modulus_GPa": 61.0}, "ground_state": {"method": "r²SCAN+rVV10", "program": "dft", "energy_above_hull_meV_per_atom": 37, "band_gap_eV": 0.12, "band_gap_with_spin_orbit_eV": 0.0, "magnetic_order": "none"}, "notes_on_the_results": {"notes": ["With 1% less and more volume (steps of 0.01 in ln V), and the shape and atoms relaxed, the pressure changes by +0.63 and −0.60 GPa, which is a bulk modulus of 61.0 GPa. Each 1% of volume changes a by 0.36%, b by 0.29% and c by 0.34%.", "The r²SCAN+rVV10 gap changes by +10 meV when squeezed and by −9 meV when stretched, so dE/d ln V is −0.96 eV and dE/dP is 15.7 meV per GPa.", "The least direct gap changes by +18 meV when squeezed and by −17 meV when stretched, so its dE/d ln V is −1.76 eV and its dE/dP is 28.8 meV per GPa.", "A slope of under 1 eV in the volume is within the method's error, so even its sign is unsure.", "Spin–orbit coupling closes the gap in r²SCAN+rVV10, so these values, which leave it out, may be far off."]}, "run_times": {"this_property": ["r²SCAN+rVV10 relaxation in a fixed cell, 6 runs (8 atoms, 200 k-points): from 12 s (1 step) to 33 s (4 steps) on 16 vCPUs (AMD EPYC), summing to 2.0 min.", "r²SCAN+rVV10 single point with band energies, 3 runs (8 atoms, 128 k-points, bands at 110 k-points): 15 to 18 s each on 16 vCPUs (AMD EPYC), summing to 50 s.", "Together these used 46 vCPU-minutes."]}}